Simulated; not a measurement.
{"material": "amorphous SiO₂/largely crystalline HfO₂ with an oxide layer of 50% Ce and 50% W", "family": "dipole layers between amorphous silica and largely crystalline hafnia", "design": {"dopant": "Ce", "codopant": "W", "share": 50}, "added_cations_1e14_per_cm2": {"Ce": 3.63, "W": 3.63}, "method": "Learned potentials made this structure. NEP89 quenched the two films, and PET-MAD relaxed them, and then, with every mass set to 25 u, melted the middle of the stack at 5000 K, held it at 3200 K for 4.5 ps, cooled it to 1400 K in 9 ps and then to 100 K, and relaxed it. r²SCAN at 500 eV (PAW, Γ point, dipole correction) then relaxed it for up to 12 steps, towards 0.12 eV/Å. Atoms tagged 0 stayed where the potentials put them, and those tagged 2 moved as one body. The undoped stacks' and crystalline oxides' values were calculated beforehand in the DFT code, with the same PAW files. A threshold shift is the vacuum step of a blank, which is the same stack with a layer of HfO₂, less this stack's.", "check_against_measurements": "This method missed its check: for six elements, differences between mean shifts were 0.32 V off, where 0.25 was allowed and predicting no change gives 0.44. That supports a large change's direction, and not its size. The other quantities are unchecked. No measured shift was compared for Ce. No measured shift was compared for W.", "limits": "There is no silicon channel, gate metal or fixed charge, and the layer was put at the interface by hand. The potentials have no explicit long-range electrostatics. PET-MAD's energies favour large dipoles more than r²SCAN's do, so it probably exaggerates differences between layers. The slab's free faces can set its gap. The melt's height is fixed by an assumed volume for each oxide, which the added thickness mostly repeats.", "note": "This is one small glass. Its step scatters from glass to glass by 0.6 to 1.2 V, depending on the layer, so only the mean of many is a prediction. A state's shares are as the DFT code divides it among the atoms, and another division would give other shares.", "zero_of_the_shifts": "The blank only adds HfO₂ to HfO₂, which should shift nothing, yet its vacuum step lies 0.26 ± 0.05 V from that of the stack with no layer, for an unknown cause. So the zero of these shifts is unsure by about that much, and those from the blank were mostly more negative than the measured ones.", "threshold_shift_of_all_cells_V": {"mean": -0.465, "standard_error": 0.059, "cells": 124, "mean_from_the_stack_with_no_layer": -0.196}, "r2SCAN": {"vacuum_step_hafnia_less_silica_eV": -0.904, "slab_gap_eV": 1.045, "highest_filled_state_shares": {"O": 0.95, "Si": 0.0, "Hf": 0.05, "Ce": 0.0, "W": 0.0}, "lowest_empty_state_shares": {"O": 0.05, "Si": 0.0, "Hf": 0.0, "Ce": 0.95, "W": 0.0}, "threshold_shift_V": -1.019, "largest_force_left_eV_per_angstrom": 0.086, "dopants": {"Ce": {"effective_coordination_number": 4.77, "oxygen_bond_angstrom": 2.218, "share_of_its_oxygens_on_Si": 0.18, "share_of_its_oxygens_on_Hf": 0.53}, "W": {"effective_coordination_number": 4.65, "oxygen_bond_angstrom": 1.852, "share_of_its_oxygens_on_Si": 0.11, "share_of_its_oxygens_on_Hf": 0.39}}, "Si_O_Si_bridges": 45, "oxygens_on_one_Si": 6, "O_O_bonds": 0}, "structure_from_the_learned_potentials": {"cell_angstrom": [10.5, 10.5, 30.0], "elements": "O O O O O Si O Si O O O O Si O Si O Si O Si O O O O Si O Si Si Si O Si O O O Si O Si Si O Si Si O O Si O O Si O Si O O O O O O O Si Si O O O O Si O O O O O O Si O O Si O O O O Hf O Hf Hf Hf Hf O O O O O O O Hf O O O O O O Hf O Hf Hf O O O O O O Hf O O O O Hf O Hf O O O Hf O Hf O O O O Hf O O O O O Hf Hf Hf O O Hf Hf O O Hf O Hf Hf Hf Ce O O O Ce O O Ce O O W O Ce O O W O W W O O O O O O O O O", "tags": "1110100010101001100111111110100100011111110100100011001110100000010000101121112222212122212111212212111121221121212122222211221222121111121121121111111111111111111111111111", "positions_angstrom": [[4.222, 1.286, 13.115], [2.571, 7.561, 9.698], [5.495, 6.447, 10.939], [7.817, 4.798, 7.935], [0.577, 4.225, 11.949], [1.522, 1.25, 6.184], [5.402, 3.393, 7.678], [4.64, 0.647, 6.315], [7.735, 9.391, 13.9], [2.52, 8.545, 5.364], [4.018, 4.626, 9.686], [1.077, 5.396, 6.664], [4.772, 0.029, 9.42], [9.558, 6.74, 7.896], [8.636, 4.002, 6.778], [9.504, 1.032, 9.331], [2.154, 7.047, 11.156], [3.071, 0.876, 6.07], [10.462, 2.067, 8.537], [4.062, 9.248, 16.751], [2.113, 8.278, 12.209], [7.488, 6.96, 9.352], [7.567, 9.923, 18.516], [10.128, 5.427, 11.463], [10.416, 1.783, 11.766], [0.905, 9.344, 12.353], [6.612, 8.517, 14.771], [1.106, 8.886, 6.081], [9.1, 5.88, 12.651], [4.436, 5.568, 5.683], [0.708, 10.421, 5.621], [0.724, 2.977, 9.644], [4.964, 9.688, 5.681], [10.241, 6.297, 6.476], [1.336, 2.779, 5.578], [8.323, 9.182, 12.406], [4.459, 5.174, 11.13], [8.464, 0.029, 11.52], [4.153, 2.169, 11.756], [9.824, 0.588, 10.857], [3.112, 5.879, 11.735], [9.252, 5.085, 10.144], [2.011, 4.146, 6.211], [0.537, 9.986, 10.896], [1.316, 8.785, 7.708], [4.153, 4.334, 8.162], [4.837, 1.253, 10.526], [5.995, 3.208, 6.153], [0.04, 7.7, 5.698], [4.352, 5.691, 7.303], [0.596, 6.631, 11.049], [3.02, 8.023, 18.816], [7.597, 3.036, 6.048], [9.241, 5.176, 5.809], [3.189, 10.084, 9.399], [1.024, 2.848, 11.226], [6.445, 7.693, 10.366], [9.753, 3.099, 7.519], [7.374, 8.15, 11.635], [5.626, 4.54, 5.288], [3.855, 8.33, 7.603], [4.02, 8.399, 5.973], [4.667, 7.1, 5.237], [5.421, 1.825, 5.549], [1.115, 1.322, 7.729], [5.673, 9.115, 9.831], [2.792, 3.655, 7.564], [5.012, 0.698, 7.899], [2.661, 8.774, 8.625], [3.067, 4.83, 5.169], [4.805, 3.728, 11.855], [8.626, 5.834, 8.864], [1.822, 1.352, 18.34], [8.049, 3.006, 16.585], [2.217, 2.019, 24.83], [10.22, 4.723, 18.55], [3.471, 7.021, 20.56], [5.461, 6.07, 20.992], [7.466, 8.416, 24.403], [2.215, 5.83, 23.308], [0.466, 8.417, 24.406], [0.466, 3.166, 24.405], [7.467, 6.943, 23.015], [9.489, 0.306, 21.128], [0.466, 9.668, 22.821], [8.77, 8.338, 20.869], [0.467, 1.695, 23.015], [5.717, 7.271, 24.829], [0.467, 4.418, 22.823], [7.498, 6.762, 20.406], [9.214, 9.71, 24.776], [9.181, 0.449, 16.219], [2.262, 0.987, 21.119], [10.255, 7.107, 14.789], [9.215, 2.019, 24.829], [9.702, 3.03, 20.886], [3.967, 8.416, 24.406], [7.465, 1.694, 23.015], [5.745, 9.029, 17.994], [5.715, 5.83, 23.307], [6.826, 8.932, 16.287], [3.554, 5.473, 19.05], [7.282, 4.674, 19.797], [6.262, 8.418, 20.021], [2.216, 7.27, 24.831], [2.188, 8.294, 21.3], [5.715, 0.581, 23.305], [9.216, 7.269, 24.831], [5.786, 0.404, 21.249], [3.658, 1.783, 16.075], [3.964, 4.416, 22.824], [2.533, 9.936, 18.116], [7.466, 9.667, 22.819], [5.239, 4.402, 19.509], [3.964, 9.666, 22.822], [5.833, 3.31, 14.871], [2.214, 9.711, 24.779], [2.215, 0.581, 23.306], [0.466, 6.944, 23.016], [9.216, 0.581, 23.304], [5.716, 2.02, 24.83], [5.715, 4.462, 24.781], [2.152, 5.665, 21.233], [9.128, 5.713, 21.27], [7.466, 3.166, 24.406], [3.966, 1.694, 23.016], [8.43, 6.857, 18.664], [3.966, 6.943, 23.019], [7.464, 4.417, 22.822], [2.213, 4.461, 24.782], [7.687, 3.162, 20.975], [9.216, 5.83, 23.306], [7.532, 10.04, 20.559], [2.555, 2.441, 11.457], [6.103, 1.395, 16.997], [8.009, 1.223, 17.704], [4.191, 1.394, 20.475], [9.215, 4.459, 24.779], [0.375, 6.947, 19.706], [0.368, 4.8, 20.647], [5.716, 9.712, 24.778], [0.517, 1.513, 20.031], [0.304, 8.786, 20.913], [3.966, 3.166, 24.407], [2.257, 3.372, 17.789], [7.277, 6.923, 14.623], [1.517, 3.317, 19.905], [9.185, 5.694, 16.596], [3.541, 6.64, 17.09], [3.651, 4.371, 16.451], [9.763, 2.292, 18.239], [3.612, 10.45, 14.735], [9.146, 4.279, 14.75], [5.562, 3.002, 20.946], [10.17, 6.786, 18.002], [5.888, 4.107, 17.616], [10.307, 9.602, 15.357], [5.119, 8.785, 14.239], [4.311, 10.464, 19.038], [5.179, 2.917, 16.386], [9.89, 8.767, 12.771], [9.591, 3.797, 16.952], [8.908, 6.019, 14.509], [1.35, 10.237, 13.616], [1.342, 6.256, 17.199], [10.139, 8.384, 17.266], [1.721, 9.928, 16.222], [7.607, 1.598, 19.729], [4.075, 2.754, 18.938], [5.414, 7.055, 17.763], [0.573, 3.304, 16.143], [0.773, 9.909, 19.375]]}, "structure_after_r2SCAN": {"cell_angstrom": [10.5, 10.5, 30.0], "elements": "O O O O O Si O Si O O O O Si O Si O Si O Si O O O O Si O Si Si Si O Si O O O Si O Si Si O Si Si O O Si O O Si O Si O O O O O O O Si Si O O O O Si O O O O O O Si O O Si O O O O Hf O Hf Hf Hf Hf O O O O O O O Hf O O O O O O Hf O Hf Hf O O O O O O Hf O O O O Hf O Hf O O O Hf O Hf O O O O Hf O O O O O Hf Hf Hf O O Hf Hf O O Hf O Hf Hf Hf Ce O O O Ce O O Ce O O W O Ce O O W O W W O O O O O O O O O", "tags": "1110100010101001100111111110100100011111110100100011001110100000010000101121112222212122212111212212111121221121212122222211221222121111121121121111111111111111111111111111", "positions_angstrom": [[4.206, 1.31, 13.107], [2.583, 7.567, 9.698], [5.489, 6.452, 10.934], [7.817, 4.798, 7.935], [0.57, 4.255, 11.946], [1.522, 1.25, 6.184], [5.402, 3.393, 7.678], [4.64, 0.647, 6.315], [7.753, 9.432, 13.904], [2.52, 8.545, 5.364], [4.012, 4.637, 9.683], [1.077, 5.396, 6.664], [4.762, 0.037, 9.419], [9.558, 6.74, 7.896], [8.636, 4.002, 6.778], [9.481, 1.052, 9.323], [2.141, 7.063, 11.152], [3.071, 0.876, 6.07], [10.462, 2.067, 8.537], [3.991, 9.305, 16.722], [2.088, 8.302, 12.198], [7.489, 6.964, 9.36], [7.497, 10.019, 18.512], [10.113, 5.453, 11.462], [10.363, 1.826, 11.766], [0.89, 9.376, 12.337], [6.601, 8.57, 14.762], [1.106, 8.886, 6.081], [9.092, 5.922, 12.638], [4.436, 5.568, 5.683], [0.708, 10.421, 5.621], [0.727, 2.978, 9.642], [4.964, 9.688, 5.681], [10.241, 6.297, 6.476], [1.336, 2.779, 5.578], [8.311, 9.203, 12.397], [4.445, 5.189, 11.128], [8.442, 0.044, 11.503], [4.126, 2.188, 11.751], [9.799, 0.622, 10.851], [3.105, 5.902, 11.735], [9.254, 5.088, 10.138], [2.011, 4.146, 6.211], [0.536, 10.044, 10.89], [1.316, 8.785, 7.708], [4.153, 4.334, 8.162], [4.805, 1.267, 10.52], [5.995, 3.208, 6.153], [0.04, 7.7, 5.698], [4.352, 5.691, 7.303], [0.589, 6.646, 11.027], [2.928, 8.104, 18.796], [7.597, 3.036, 6.048], [9.241, 5.176, 5.809], [3.18, 10.091, 9.389], [0.999, 2.87, 11.232], [6.438, 7.701, 10.365], [9.753, 3.099, 7.519], [7.353, 8.169, 11.642], [5.626, 4.54, 5.288], [3.855, 8.33, 7.603], [4.02, 8.399, 5.973], [4.667, 7.1, 5.237], [5.421, 1.825, 5.549], [1.115, 1.322, 7.729], [5.664, 9.124, 9.825], [2.792, 3.655, 7.564], [5.012, 0.698, 7.899], [2.661, 8.774, 8.625], [3.067, 4.83, 5.169], [4.778, 3.743, 11.853], [8.626, 5.834, 8.864], [1.776, 1.437, 18.355], [7.992, 3.072, 16.565], [2.122, 2.109, 24.82], [10.15, 4.793, 18.519], [3.366, 7.108, 20.551], [5.365, 6.168, 20.964], [7.372, 8.507, 24.393], [2.12, 5.921, 23.298], [0.371, 8.508, 24.396], [0.372, 3.257, 24.395], [7.372, 7.034, 23.005], [9.421, 0.388, 21.104], [0.371, 9.759, 22.811], [8.677, 8.421, 20.87], [0.372, 1.786, 23.005], [5.622, 7.362, 24.819], [0.372, 4.508, 22.812], [7.416, 6.856, 20.386], [9.119, 9.801, 24.766], [9.097, 0.487, 16.235], [2.183, 1.071, 21.104], [10.208, 7.187, 14.756], [9.12, 2.109, 24.819], [9.613, 3.111, 20.879], [3.872, 8.507, 24.396], [7.37, 1.784, 23.005], [5.685, 9.119, 17.994], [5.621, 5.92, 23.297], [6.77, 8.979, 16.283], [3.452, 5.543, 19.031], [7.195, 4.768, 19.787], [6.192, 8.519, 19.999], [2.121, 7.36, 24.821], [2.091, 8.381, 21.288], [5.62, 0.671, 23.295], [9.121, 7.36, 24.82], [5.695, 0.497, 21.23], [3.611, 1.808, 16.041], [3.869, 4.507, 22.814], [2.445, 10.023, 18.109], [7.371, 9.758, 22.809], [5.161, 4.498, 19.498], [3.869, 9.757, 22.812], [5.743, 3.371, 14.889], [2.119, 9.802, 24.769], [2.12, 0.672, 23.296], [0.372, 7.035, 23.006], [9.121, 0.672, 23.294], [5.621, 2.111, 24.82], [5.62, 4.552, 24.771], [2.051, 5.758, 21.221], [9.035, 5.795, 21.254], [7.371, 3.256, 24.396], [3.871, 1.785, 23.006], [8.371, 6.955, 18.643], [3.871, 7.033, 23.009], [7.369, 4.508, 22.812], [2.118, 4.552, 24.772], [7.603, 3.268, 20.983], [9.121, 5.921, 23.296], [7.449, 10.137, 20.558], [2.526, 2.451, 11.471], [6.036, 1.452, 16.998], [7.937, 1.319, 17.721], [4.112, 1.482, 20.452], [9.121, 4.55, 24.769], [0.302, 7.043, 19.681], [0.273, 4.877, 20.656], [5.622, 9.802, 24.768], [0.433, 1.589, 20.032], [0.209, 8.874, 20.908], [3.871, 3.256, 24.396], [2.156, 3.49, 17.835], [7.235, 6.979, 14.599], [1.44, 3.402, 19.933], [9.123, 5.782, 16.561], [3.472, 6.713, 17.084], [3.578, 4.391, 16.482], [9.723, 2.366, 18.209], [3.584, 10.506, 14.762], [9.117, 4.327, 14.728], [5.481, 3.096, 20.922], [10.104, 6.856, 17.988], [5.837, 4.188, 17.604], [10.24, 9.69, 15.33], [5.126, 8.89, 14.205], [4.227, 10.542, 19.014], [5.103, 2.984, 16.412], [9.879, 8.793, 12.735], [9.537, 3.867, 16.906], [8.879, 6.073, 14.506], [1.332, 10.264, 13.603], [1.291, 6.29, 17.207], [10.122, 8.446, 17.227], [1.656, 10.022, 16.206], [7.539, 1.701, 19.726], [4.022, 2.834, 18.899], [5.337, 7.138, 17.798], [0.542, 3.377, 16.134], [0.689, 9.99, 19.359]]}, "run_times": ["melt and quench of 2 cells with the learned potential PET-MAD, 64 runs (172 atoms): 3,196 to 5,453 s each on 4 vCPUs (AMD EPYC).", "r²SCAN relaxation, 128 runs (172 atoms): 432 to 8,788 s each on 16 vCPUs (AMD EPYC, Intel Xeon).", "HSE06 single point, 4 runs (172 atoms): 599 to 1,943 s each on 16 vCPUs (AMD EPYC, Intel Xeon)."]}